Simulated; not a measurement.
{"formula": "La2OS2", "space_group": "Cmc2_1", "property": "band gap", "method": {"name": "HSE06, without phonons or spin–orbit coupling, but for the values that name the coupling", "program": "dft", "known_error": "In our tests on 150 semiconductors to which it gave 1 to 4 eV, HSE06 missed the measured gap by 0.3 eV on average, and was up to about 1 eV too narrow in ionic ones."}, "notes": ["HSE06's band edges were sought on its k-mesh, at points where the ground state's bands lie at or near their edges, and where its own levels pointed to a narrower gap. So a place that symmetry doesn't fix is usually taken from those bands, and is only rough.", "Coordinates of k are in the reciprocal axes of the conventional cell."], "caution": "The crystal's structure or ground state is in some doubt; see the notes after the results.", "structure": {"cell": {"a": 4.094, "b": 15.524, "c": 7.29}, "sites": [["La", "4a", 0, 0.0554, 0], ["La", "4a", 0, 0.3373, 0.097], ["O", "4a", 0, 0.0949, 0.6653], ["S", "4a", 0, 0.298, 0.4837], ["S", "4a", 0, 0.4601, 0.8024]], "relaxed_in": "r²SCAN", "starting_structure": "a calculated one from the Alexandria database"}, "values": {"band_gap_eV": 3.08, "gap_type": "indirect", "valence_top_at": "near k = (0.25, 1, 0.33)", "conduction_bottom_at": "zone-boundary point k = (0, 1, 0)", "least_direct_gap_eV": 3.17, "least_direct_gap_at": "zone-boundary point k = (0, 1, 0)", "band_gap_with_spin_orbit_eV": 3.06}, "ground_state": {"method": "r²SCAN", "program": "dft", "energy_above_hull_meV_per_atom": 29, "band_gap_eV": 2.49, "magnetic_order": "none"}, "notes_on_the_results": {"notes": ["The gap with spin–orbit coupling is HSE06's, less the 0.02 eV that the coupling takes from the gap in r²SCAN on this structure.", "The remaining notes are on the crystal's structure and ground state.", "The crystal lies 29 meV per atom above another structure of this formula, one from the Materials Project in space group P2_1/c."]}, "run_times": {"this_property": ["HSE06 single point with band energies (10 atoms, 48 k-points, bands at 3 k-points): 23 s on 16 vCPUs (AMD EPYC).", "r²SCAN+SOC single point with band energies (10 atoms, 48 k-points, with a search for the band edges over many further k-points): 32 s on 16 vCPUs (Intel Xeon).", "Together these used 15 vCPU-minutes.", "Of these, the runs added for a study of the band edges with spin–orbit coupling (methods run: r²SCAN+SOC) used 8.5 vCPU-minutes.", "A calculation may also rest on runs that weren't added for it."]}}